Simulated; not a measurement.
{"formula": "Sb2S3", "space_group": "C2/m", "property": "effective masses", "method": {"name": "r²SCAN+rVV10 without spin–orbit coupling or phonons, as the bare bands' conductivity masses, averaged over each edge's carriers at 300 K", "program": "The DFT code and BoltzTraP2 26.3.1", "known_error": "In our tests against HSE06 with spin–orbit coupling, r²SCAN's mean masses were 8% off for the electrons of 12 semiconductors and 13% off for the holes of nine, which were mostly too light."}, "notes": ["A carrier's mass is the harmonic mean over directions.", "The distance to the next band is the least at one k-point, among the states within 0.1 eV of the edge.", "Spin–orbit coupling on its heavy atoms can change the masses markedly.", "Coordinates of k are in the reciprocal axes of the conventional cell.", "The remaining notes are on the crystal's structure and ground state.", "The gap in r²SCAN+rVV10 is typically 20 to 30% too narrow, by our tests."], "caution": "Some of these results are doubtful; see the notes after them.", "structure": {"cell": {"a": 14.374, "b": 3.793, "c": 9.482, "beta": 97.82}, "sites": [["Sb", "4i", 0.0068, 0, 0.2928], ["Sb", "4i", 0.2461, 0, 0.6832], ["S", "4i", 0.1509, 0, 0.1715], ["S", "4i", 0.3533, 0, 0.5034], ["S", "4i", 0.4301, 0, 0.1468]], "relaxed_in": "r²SCAN+rVV10", "starting_structure": "a guess, made by putting other elements into another crystal's structure, and relaxing or resizing it with learned potentials"}, "values": {"electron_mass_mₑ": 0.49, "electron_masses_by_direction_mₑ": {"at 29° from a": 0.39, "along b": 0.43, "at 29° from the normal to the ab plane": 0.82}, "electron_density_of_states_mass_mₑ": 0.85, "effective_density_of_conduction_states_at_300_K_per_cm3": 2e+19, "conduction_bottom_at": "near k = (0.84, 0, −0.07)", "distance_to_the_next_conduction_band_eV": 0.16, "hole_mass_mₑ": 1.7, "hole_masses_by_direction_mₑ": {"at 18° from the normal to the ab plane": 1.1, "along b": 1.5, "at 18° from a": 5.4}, "hole_density_of_states_mass_mₑ": 4.3, "effective_density_of_valence_states_at_300_K_per_cm3": 2.3e+20, "valence_top_at": "near k = (0, 0.04, 0)", "distance_to_the_next_valence_band_eV": 0.0}, "ground_state": {"method": "r²SCAN+rVV10", "program": "dft", "energy_above_hull_meV_per_atom": 41, "magnetic_order": "none"}, "notes_on_the_results": {"notes": ["HSE06 puts the valence top near k = (0.79, 0, −0.11), so the holes' masses may differ from these.", "The remaining notes are on the crystal's structure and ground state.", "Started from a learned potential's guess instead, DFT relaxes the crystal into another form, with space group C2/m and 24.91 Å³ per atom, which is 13 meV per atom lower.", "The crystal lies 41 meV per atom above another structure of this formula, one from the Materials Project in space group Pnma."]}, "run_times": {"this_property": ["r²SCAN+rVV10 single point with band energies, 6 runs (10 atoms, 40 k-points): from 5 s (bands at 66 k-points) to 9 s (bands at 320 k-points) on 16 vCPUs (AMD EPYC), summing to 45 s.", "r²SCAN+rVV10 single point with band energies (10 atoms, 40 k-points, bands at 1 k-point): 6 s on 4 vCPUs (AMD EPYC).", "BoltzTraP2, band interpolation and Boltzmann transport (10 atoms, 6 bands, 622 irreducible k-points): 25 s on 4 vCPUs (Intel Xeon).", "Together these used 14 vCPU-minutes."]}}